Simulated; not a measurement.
{"material": "amorphous SiO₂/largely crystalline HfO₂ with an oxide layer of 50% Mg and 50% Th", "family": "dipole layers between amorphous silica and largely crystalline hafnia", "design": {"dopant": "Th", "codopant": "Mg", "share": 50}, "added_cations_1e14_per_cm2": {"Mg": 3.63, "Th": 3.63}, "method": "Learned potentials made this structure. NEP89 quenched the two films, and PET-MAD relaxed them, and then, with every mass set to 25 u, melted the middle of the stack at 5000 K, held it at 3200 K for 4.5 ps, cooled it to 1400 K in 9 ps and then to 100 K, and relaxed it. r²SCAN at 500 eV (PAW, Γ point, dipole correction) then relaxed it for up to 12 steps, towards 0.12 eV/Å. Atoms tagged 0 stayed where the potentials put them, and those tagged 2 moved as one body. The undoped stacks' and crystalline oxides' values were calculated beforehand in the DFT code, with the same PAW files. A threshold shift is the vacuum step of a blank, which is the same stack with a layer of HfO₂, less this stack's.", "check_against_measurements": "This method missed its check: for six elements, differences between mean shifts were 0.32 V off, where 0.25 was allowed and predicting no change gives 0.44. That supports a large change's direction, and not its size. The other quantities are unchecked. No measured shift was compared for Th.", "limits": "There is no silicon channel, gate metal or fixed charge, and the layer was put at the interface by hand. The potentials have no explicit long-range electrostatics. PET-MAD's energies favour large dipoles more than r²SCAN's do, so it probably exaggerates differences between layers. The slab's free faces can set its gap. The melt's height is fixed by an assumed volume for each oxide, which the added thickness mostly repeats.", "note": "This is one small glass. Its step scatters from glass to glass by 0.6 to 1.2 V, depending on the layer, so only the mean of many is a prediction. A state's shares are as the DFT code divides it among the atoms, and another division would give other shares.", "zero_of_the_shifts": "The blank only adds HfO₂ to HfO₂, which should shift nothing, yet its vacuum step lies 0.26 ± 0.05 V from that of the stack with no layer, for an unknown cause. So the zero of these shifts is unsure by about that much, and those from the blank were mostly more negative than the measured ones.", "threshold_shift_of_all_cells_V": {"mean": -0.279, "standard_error": 0.066, "cells": 128, "mean_from_the_stack_with_no_layer": -0.014}, "r2SCAN": {"vacuum_step_hafnia_less_silica_eV": -2.93, "slab_gap_eV": 3.377, "highest_filled_state_shares": {"Si": 0.05, "O": 0.94, "Hf": 0.0, "Th": 0.0, "Mg": 0.01}, "lowest_empty_state_shares": {"Si": 0.0, "O": 0.4, "Hf": 0.6, "Th": 0.0, "Mg": 0.0}, "threshold_shift_V": 0.625, "largest_force_left_eV_per_angstrom": 0.09, "dopants": {"Mg": {"effective_coordination_number": 4.28, "oxygen_bond_angstrom": 2.027, "share_of_its_oxygens_on_Si": 0.53, "share_of_its_oxygens_on_Hf": 0.53}, "Th": {"effective_coordination_number": 5.2, "oxygen_bond_angstrom": 2.314, "share_of_its_oxygens_on_Si": 0.65, "share_of_its_oxygens_on_Hf": 0.35}}, "Si_O_Si_bridges": 40, "oxygens_on_one_Si": 16, "O_O_bonds": 0}, "structure_from_the_learned_potentials": {"cell_angstrom": [10.5, 10.5, 29.0], "elements": "Si O Si Si Si O O Si O O Si O O O O O Si O Si O O O O Si O Si Si O O O O Si O O O Si Si Si O O O Si Si Si Si O Si O O O O O O Si O O Si O O O O O O O O O Si O O Si O O Hf Hf O O O O Hf O Hf O O O O O O O Hf O O O O Hf Hf O O O Hf Hf O O Hf Hf O O O Hf O O O O O O O Hf Hf O Hf O O O O O O O O Hf O Hf O Hf Hf O O Hf O Hf O Hf O Hf Hf O Th Th O Mg O O O Th O O Th Mg O O Mg O O Mg O O", "tags": "00010100000110000111010101100011010000111011011010101100001101001110101121222121112211121121222212212221221122112221221111221112121121122122111111111111111111111111", "positions_angstrom": [[4.517, 4.554, 6.156], [3.075, 4.313, 6.849], [4.161, 9.939, 6.173], [4.64, 8.154, 12.614], [8.043, 7.101, 6.238], [4.429, 0.561, 10.145], [4.951, 3.144, 5.499], [3.866, 0.668, 8.654], [1.1, 3.578, 8.516], [8.564, 9.489, 8.604], [5.426, 1.963, 6.516], [9.25, 0.303, 10.759], [2.123, 2.563, 18.064], [9.339, 2.092, 8.244], [1.422, 2.11, 6.408], [8.844, 5.83, 5.642], [1.598, 0.598, 6.989], [4.966, 8.338, 14.209], [5.705, 0.177, 11.074], [5.521, 6.985, 11.978], [9.036, 8.365, 6.3], [4.109, 4.828, 11.172], [6.899, 2.22, 7.082], [9.064, 4.646, 15.551], [2.257, 0.732, 8.468], [5.543, 5.616, 11.094], [8.411, 9.521, 10.179], [7.51, 6.721, 7.736], [4.508, 1.939, 7.87], [8.569, 0.456, 6.347], [0.509, 6.974, 12.296], [9.744, 8.014, 12.392], [5.689, 4.797, 7.263], [4.799, 4.093, 13.489], [2.621, 10.382, 5.954], [6.006, 6.187, 8.035], [9.541, 4.578, 6.358], [8.461, 1.982, 6.863], [5.816, 6.009, 15.242], [5.732, 6.106, 9.583], [9.06, 8.232, 10.911], [9.264, 9.726, 7.137], [3.507, 4.255, 12.575], [1.932, 6.886, 13.071], [1.624, 3.633, 6.963], [2.875, 0.273, 13.601], [10.136, 0.392, 12.11], [5.227, 0.574, 5.701], [6.789, 4.697, 11.52], [0.638, 4.596, 6.098], [2.783, 2.82, 12.578], [5.017, 7.252, 7.314], [6.358, 1.473, 11.746], [5.497, 7.518, 15.554], [9.304, 4.631, 7.991], [4.519, 5.859, 5.165], [5.155, 7.275, 5.688], [0.322, 10.137, 7.182], [7.7, 4.222, 16.479], [3.078, 7.823, 12.334], [6.736, 7.377, 5.304], [2.437, 5.35, 13.14], [4.384, 8.617, 5.266], [4.37, 9.854, 7.812], [8.656, 7.824, 13.49], [9.538, 3.46, 10.426], [1.97, 1.559, 13.163], [8.979, 3.137, 5.841], [4.196, 7.688, 16.521], [10.008, 3.449, 8.876], [5.065, 9.681, 12.216], [1.052, 1.757, 14.51], [3.693, 2.977, 22.315], [2.01, 6.857, 19.607], [8.936, 1.566, 21.83], [3.695, 1.604, 23.789], [1.946, 4.095, 22.013], [7.927, 0.308, 16.58], [0.194, 2.98, 22.31], [7.2, 2.878, 20.211], [5.456, 1.72, 19.687], [5.465, 3.26, 18.21], [5.441, 1.566, 21.829], [3.691, 6.864, 23.76], [3.429, 4.873, 16.609], [0.184, 7.621, 20.091], [8.839, 2.533, 18.231], [1.948, 9.351, 22.001], [5.438, 7.079, 19.75], [3.916, 2.092, 15.618], [7.193, 4.425, 23.834], [6.896, 5.88, 19.016], [3.69, 4.422, 23.835], [0.196, 8.235, 22.281], [5.441, 5.573, 23.399], [8.942, 4.092, 22.018], [10.229, 9.445, 15.639], [3.699, 9.661, 23.819], [8.946, 0.31, 23.407], [0.296, 9.591, 17.581], [5.441, 4.093, 22.023], [0.195, 4.425, 23.828], [7.196, 8.231, 22.285], [3.461, 4.13, 18.395], [0.192, 6.864, 23.753], [5.439, 6.82, 21.807], [0.254, 2.39, 20.052], [8.843, 6.99, 19.474], [5.45, 9.349, 22.004], [1.946, 6.824, 21.803], [4.025, 0.473, 19.174], [5.454, 8.548, 18.504], [7.19, 1.607, 23.791], [0.198, 9.662, 23.819], [0.195, 1.606, 23.78], [8.799, 1.25, 19.762], [3.697, 8.232, 22.283], [7.19, 6.865, 23.762], [7.477, 4.066, 18.477], [3.569, 8.112, 20.145], [6.604, 1.984, 14.681], [5.204, 10.288, 16.804], [8.937, 6.821, 21.804], [7.2, 9.662, 23.824], [1.55, 4.985, 18.855], [9.465, 6.137, 15.706], [9.668, 10.196, 19.168], [1.945, 5.573, 23.392], [8.863, 8.175, 17.852], [7.191, 2.978, 22.316], [1.812, 10.048, 18.941], [7.096, 9.464, 17.695], [8.943, 5.572, 23.394], [1.875, 7.753, 17.8], [3.936, 5.72, 19.465], [5.448, 0.31, 23.408], [1.949, 1.568, 21.828], [0.179, 3.537, 18.247], [8.946, 9.35, 22.002], [1.949, 0.31, 23.405], [3.662, 2.794, 20.198], [2.139, 1.305, 19.711], [3.605, 9.326, 17.824], [6.957, 0.422, 19.285], [8.019, 3.032, 12.06], [5.031, 0.442, 14.699], [9.143, 1.168, 13.133], [8.832, 7.902, 15.392], [1.83, 7.482, 14.574], [7.286, 8.064, 20.225], [0.983, 1.225, 11.903], [5.423, 3.855, 15.516], [9.322, 5.022, 18.904], [6.869, 8.265, 16.013], [9.29, 1.505, 15.432], [1.485, 9.463, 14.593], [2.414, 10.042, 16.343], [10.256, 3.707, 16.285], [2.1, 1.538, 16.211], [0.101, 9.449, 12.712], [6.826, 9.742, 10.381], [2.561, 6.656, 16.194], [0.295, 1.097, 17.141], [8.79, 3.829, 14.158]]}, "structure_after_r2SCAN": {"cell_angstrom": [10.5, 10.5, 29.0], "elements": "Si O Si Si Si O O Si O O Si O O O O O Si O Si O O O O Si O Si Si O O O O Si O O O Si Si Si O O O Si Si Si Si O Si O O O O O O Si O O Si O O O O O O O O O Si O O Si O O Hf Hf O O O O Hf O Hf O O O O O O O Hf O O O O Hf Hf O O O Hf Hf O O Hf Hf O O O Hf O O O O O O O Hf Hf O Hf O O O O O O O O Hf O Hf O Hf Hf O O Hf O Hf O Hf O Hf Hf O Th Th O Mg O O O Th O O Th Mg O O Mg O O Mg O O", "tags": "00010100000110000111010101100011010000111011011010101100001101001110101121222121112211121121222212212221221122112221221111221112121121122122111111111111111111111111", "positions_angstrom": [[4.517, 4.554, 6.156], [3.075, 4.313, 6.849], [4.161, 9.939, 6.173], [4.702, 8.323, 12.67], [8.043, 7.101, 6.238], [4.466, 0.614, 10.137], [4.951, 3.144, 5.499], [3.866, 0.668, 8.654], [1.1, 3.578, 8.516], [8.564, 9.489, 8.604], [5.426, 1.963, 6.516], [9.344, 0.407, 10.748], [2.248, 2.862, 18.144], [9.339, 2.092, 8.244], [1.422, 2.11, 6.408], [8.844, 5.83, 5.642], [1.598, 0.598, 6.989], [5.068, 8.558, 14.256], [5.748, 0.31, 11.081], [5.578, 7.178, 11.99], [9.036, 8.365, 6.3], [4.102, 5.055, 11.249], [6.899, 2.22, 7.082], [9.179, 4.918, 15.628], [2.257, 0.732, 8.468], [5.559, 5.789, 11.126], [8.482, 9.627, 10.186], [7.51, 6.721, 7.736], [4.508, 1.939, 7.87], [8.569, 0.456, 6.347], [0.555, 7.152, 12.422], [9.801, 8.212, 12.46], [5.689, 4.797, 7.263], [4.827, 4.323, 13.578], [2.621, 10.382, 5.954], [6.006, 6.187, 8.035], [9.541, 4.578, 6.358], [8.461, 1.982, 6.863], [5.923, 6.253, 15.289], [5.73, 6.181, 9.589], [9.12, 8.36, 10.971], [9.264, 9.726, 7.137], [3.54, 4.476, 12.658], [1.981, 7.08, 13.191], [1.624, 3.633, 6.963], [2.951, 0.494, 13.629], [10.2, 0.571, 12.107], [5.227, 0.574, 5.701], [6.788, 4.862, 11.576], [0.638, 4.596, 6.098], [2.848, 3.025, 12.59], [5.017, 7.252, 7.314], [6.343, 1.613, 11.802], [5.616, 7.764, 15.608], [9.304, 4.631, 7.991], [4.519, 5.859, 5.165], [5.155, 7.275, 5.688], [0.322, 10.137, 7.182], [7.819, 4.485, 16.571], [3.134, 7.993, 12.439], [6.736, 7.377, 5.304], [2.464, 5.536, 13.273], [4.384, 8.617, 5.266], [4.37, 9.854, 7.812], [8.713, 8.088, 13.57], [9.522, 3.487, 10.432], [2.036, 1.768, 13.174], [8.979, 3.137, 5.841], [4.336, 7.952, 16.602], [10.008, 3.449, 8.876], [5.106, 9.842, 12.242], [1.153, 2.008, 14.536], [3.821, 3.253, 22.421], [2.144, 7.163, 19.697], [9.065, 1.842, 21.936], [3.824, 1.88, 23.895], [2.074, 4.37, 22.119], [8.035, 0.656, 16.633], [0.323, 3.256, 22.416], [7.32, 3.199, 20.318], [5.597, 2.025, 19.764], [5.599, 3.555, 18.3], [5.57, 1.842, 21.935], [3.819, 7.14, 23.866], [3.586, 5.123, 16.707], [0.307, 7.916, 20.193], [8.974, 2.85, 18.345], [2.076, 9.627, 22.107], [5.569, 7.41, 19.838], [4.059, 2.316, 15.62], [7.322, 4.701, 23.94], [7.017, 6.213, 19.068], [3.818, 4.698, 23.941], [0.325, 8.51, 22.387], [5.57, 5.848, 23.505], [9.07, 4.368, 22.124], [10.33, 9.735, 15.712], [3.828, 9.936, 23.925], [9.075, 0.586, 23.513], [0.427, 9.934, 17.646], [5.57, 4.368, 22.129], [0.324, 4.701, 23.934], [7.325, 8.507, 22.391], [3.593, 4.432, 18.504], [0.321, 7.14, 23.859], [5.567, 7.095, 21.913], [0.397, 2.708, 20.156], [8.962, 7.324, 19.533], [5.579, 9.625, 22.11], [2.074, 7.1, 21.909], [4.166, 0.833, 19.141], [5.566, 8.9, 18.619], [7.319, 1.882, 23.896], [0.326, 9.938, 23.925], [0.324, 1.882, 23.886], [8.933, 1.554, 19.851], [3.826, 8.508, 22.389], [7.319, 7.141, 23.868], [7.613, 4.388, 18.572], [3.698, 8.404, 20.284], [6.714, 2.284, 14.619], [5.323, 10.521, 16.744], [9.066, 7.097, 21.91], [7.328, 9.937, 23.93], [1.69, 5.284, 18.959], [9.55, 6.417, 15.787], [9.874, 10.54, 19.295], [2.073, 5.848, 23.498], [8.963, 8.537, 17.951], [7.319, 3.254, 22.422], [1.97, 10.36, 19.006], [7.155, 9.799, 17.677], [9.072, 5.848, 23.5], [2.033, 8.033, 17.898], [4.076, 6.044, 19.535], [5.577, 0.586, 23.514], [2.078, 1.844, 21.934], [0.309, 3.844, 18.336], [9.074, 9.625, 22.108], [2.077, 0.586, 23.511], [3.794, 3.083, 20.305], [2.271, 1.61, 19.785], [3.737, 9.64, 17.84], [7.095, 0.745, 19.329], [8.022, 3.206, 12.126], [5.152, 0.721, 14.585], [9.216, 1.362, 13.141], [8.952, 8.187, 15.459], [1.908, 7.707, 14.684], [7.409, 8.349, 20.351], [1.053, 1.408, 11.925], [5.55, 4.102, 15.574], [9.443, 5.346, 18.982], [6.991, 8.505, 16.076], [9.424, 1.798, 15.453], [1.573, 9.691, 14.656], [2.469, 10.318, 16.409], [10.381, 4.009, 16.378], [2.234, 1.832, 16.251], [0.172, 9.643, 12.742], [6.906, 9.903, 10.425], [2.701, 6.91, 16.294], [0.408, 1.418, 17.19], [8.91, 4.072, 14.249]]}, "run_times": ["melt and quench of 2 cells with the learned potential PET-MAD, 64 runs (164 atoms): 2,047 to 6,307 s each on 4 vCPUs (AMD EPYC, Intel Xeon).", "r²SCAN relaxation, 128 runs (164 atoms): 174 to 1,179 s each on 16 vCPUs (AMD EPYC, Intel Xeon).", "HSE06 single point, 4 runs (164 atoms): 700 to 747 s each on 16 vCPUs (AMD EPYC)."]}